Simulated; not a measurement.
{"formula": "NiCoMnSe3", "space_group": "P2_1/m", "property": "relaxed structure and formation energy", "method": {"name": "r²SCAN+rVV10", "program": "dft", "known_error": "On layered crystals in our tests, it missed measured formation enthalpies by 0.08 eV per atom and volumes by 1.9% on average. Its competing phases and elements may have used one too. Put on one zero, their energies agreed within 0.13 meV per atom in nine of ten, but about one magnetic run in fifty ended in another state."}, "notes": ["A learned potential took the relaxation's first steps, and DFT finished it. No distortion of lower symmetry was looked for, except any that an order of spins or orbitals brings, so the crystal may be unstable against one.", "The hull is built from a list of measured and predicted phases of these elements, in the same method. Most of those were relaxed by a learned potential and then loosely by DFT, which in a few left the potential's cell as it was.", "In our tests the cohesive energies of 22 transition metals missed by 0.4 eV per atom on average, and a compound carries its elements' errors in proportion.", "The states at the Fermi level are averaged over about 0.1 eV.", "A label such as Se1 counts that element's sites, in the structure's order.", "Our list of phases has no other structure of this formula, so none was compared.", "Without a U, r²SCAN+rVV10 can turn an insulating sulfide or selenide with moments into a metal, as r²SCAN did GaV₄S₈ in our tests, though most such metals had no gap in HSE06 either.", "r²SCAN+rVV10 can give a metal moments that are too large, or that the real one lacks, and can choose the wrong order."], "values": {"formation_energy_eV_per_atom": -0.43, "energy_above_hull_meV_per_atom": 109, "cohesive_energy_eV_per_atom": 4.01, "band_gap_eV": 0.0, "states_at_fermi_level_per_eV_per_atom": 0.37, "unenhanced_sommerfeld_coefficient_mJ_per_K2_per_mol_of_atoms": 0.87, "density_g_per_cm3": 5.96, "volume_Å3_per_atom": 19.02, "magnetic_order": "antiferromagnetic", "kind_of_order_is_decided_in_this_method": true, "net_moment_μB_per_formula_unit": 0.0, "dimensions_of_bonding": 2, "is_polar": false, "nearest_neighbours_Å": {"Co–Se": 2.33, "Ni–Se": 2.34, "Mn–Se": 2.46}, "neighbours": {"Ni": "4 Se (1 at 2.34, 2 at 2.36 and 1 at 2.45 Å), 2 Ni at 2.52 Å and 3 Mn (1 at 2.68 and 2 at 2.69 Å) [NiSe₄ tetrahedron, angles 99 to 117°]", "Co": "4 Se (1 at 2.33 and 3 at 2.37 Å), 2 Co at 2.58 Å and 2 Mn at 2.80 Å [CoSe₄ tetrahedron, angles 99 to 114°]", "Mn": "5 Se (1 at 2.46, 2 at 2.55 and 2 at 2.69 Å), 3 Ni (1 at 2.68 and 2 at 2.69 Å) and 2 Co at 2.80 Å", "Se1": "3 Co at 2.37 Å and 1 Mn at 2.46 Å", "Se2": "3 Ni (2 at 2.36 and 1 at 2.45 Å) and 2 Mn at 2.69 Å", "Se3": "1 Co at 2.33 Å, 1 Ni at 2.34 Å and 2 Mn at 2.55 Å"}, "shortest_distances_of_other_pairs_Å": {"Mn–Mn": 3.59, "Ni–Co": 3.98}, "lowest_mixture_of_other_formulas": [{"formula": "Ni3Co3Se8", "space_group": "R-3m", "share_of_atoms": 0.518, "formation_energy_eV_per_atom": -0.386, "structure_is_from": "Alexandria"}, {"formula": "MnSe", "space_group": "P6_3/mmc", "share_of_atoms": 0.333, "formation_energy_eV_per_atom": -0.93, "structure_is_from": "the Materials Project"}, {"formula": "Co3Ni", "space_group": "P6_3/mmc", "share_of_atoms": 0.074, "formation_energy_eV_per_atom": -0.023, "structure_is_from": "the Materials Project"}, {"formula": "NiSe", "space_group": "P6_3/mmc", "share_of_atoms": 0.074, "formation_energy_eV_per_atom": -0.36, "structure_is_from": "the Materials Project"}], "energy_above_that_mixture_meV_per_atom": 109}, "structure": {"cell": {"a": 6.816, "b": 3.59, "c": 9.54, "beta": 102.09}, "sites": [["Ni", "2e", 0.0511, 0.25, 0.4222], ["Co", "2e", 0.596, 0.25, 0.0841], ["Mn", "2e", 0.2249, 0.25, 0.7018], ["Se", "2e", 0.5762, 0.25, 0.8335], ["Se", "2e", 0.7292, 0.25, 0.4985], ["Se", "2e", 0.941, 0.25, 0.1723]], "relaxed_in": "r²SCAN+rVV10", "before_relaxation": {"source": "a calculated one from the Open Quantum Materials Database", "space_group": "P2_1/m", "cell": {"a": 7.093, "b": 3.508, "c": 9.64, "beta": 105.17}, "sites": [["Ni", "2e", 0.0524, 0.25, 0.4249], ["Co", "2e", 0.5983, 0.25, 0.0861], ["Mn", "2e", 0.2209, 0.25, 0.7072], ["Se", "2e", 0.5621, 0.25, 0.8351], ["Se", "2e", 0.7279, 0.25, 0.4809], ["Se", "2e", 0.9349, 0.25, 0.1755]]}}, "notes_on_the_results": {"notes": ["Through its 4 Se, Ni shares edges with 2 Ni and 3 Mn, and corners with 2 Ni (Ni–Se–Ni 99°), 1 Co and 2 Mn. Through its 4 Se, Co shares edges with 2 Co and 2 Mn, and corners with 1 Ni, 2 Co (Co–Se–Co 99°) and 1 Mn. Through its 5 Se, Mn shares edges with 3 Ni, 2 Co and 2 Mn, and corners with 2 Ni and 1 Co.", "The strongest bonds, judged by their lengths, form layers, and the shortest contact between those is Se–Se at 3.56 Å.", "The formation energy is relative to ferromagnetic fcc Ni, ferromagnetic fcc Co (lower in r²SCAN+rVV10 than its usual form), antiferromagnetic δ-Mn (lower in r²SCAN+rVV10 than its usual form) and trigonal Se."]}, "run_times": {"relaxation_and_ground_state": ["The learned potential PET-OMat, first guess at the structure, which DFT may not use (12 atoms): 9 s on 4 vCPUs (AMD EPYC).", "r²SCAN+rVV10 single point (12 atoms, 48 k-points, spin-polarised): 64 s on 4 vCPUs (AMD EPYC).", "r²SCAN+rVV10 single point, 11 runs (spin-polarised, light settings): from 30 s (12 atoms, 140 k-points) to 3.0 min (12 atoms, 120 k-points) on 16 vCPUs (AMD EPYC), summing to 12 min.", "r²SCAN+rVV10 relaxation, 7 runs (spin-polarised): from 37 s (12 atoms, 168 k-points, 8 steps) to 91 s (24 atoms, 90 k-points, 9 steps) on 16 vCPUs (AMD EPYC), summing to 7.6 min.", "r²SCAN+rVV10 single point, 40 runs (spin-polarised, light settings): from 11 s (12 atoms, 140 k-points) to 47 s (24 atoms, 75 k-points) on 16 vCPUs (AMD EPYC), summing to 15 min.", "r²SCAN+rVV10 single point with band energies (24 atoms, 200 k-points, bands at 161 k-points, spin-polarised): 2.3 min on 16 vCPUs (AMD EPYC).", "Together these used 10 vCPU-hours."]}}